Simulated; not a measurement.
{"formula": "Y2Ni3B6", "space_group": "Cmmm", "property": "optical response and colour of a metal", "method": {"name": "r²SCAN", "program": "dft", "known_error": "In our tests on 21 metals, its reflectance near 633 nm missed the measured one by 4 percentage points in the median, but by 19 to 28 in copper, TiN and AuAl₂, and in an earlier test by 38 in VN."}, "notes": ["The spectrum is that of independent particles, without local fields or spin–orbit coupling. The free electrons' damping isn't calculated, but taken as 0.1 eV. The transitions between bands are smeared by 0.1 eV, and their lifetimes, which would smooth peaks and dips, are left out.", "A reflectance is a flat surface's at normal incidence, and the colour is that of its mirror reflection in daylight. They and ε are means over polarisations. The film is free-standing and has that mean ε, and the sunlight is AM1.5G. The sphere is far smaller than the wavelength, and a value for a range is a mean over photon energy.", "These are the figures of the magnetic order that is given, and can change much with that order. The plasma energy and colour can be far off if the moments are false.", "The lowest plasmon is taken as the first energy at which ε₁ rises through zero with an ε₂ under 2, or under 5 if that zero is sharp. The strongest peak of energy loss can lie far higher. Over 8 eV ε₁ often grazes zero, so the plasmon can be many eV wide, and another zero could have counted. Its energy hasn't been tested against measurement."], "caution": "The crystal's structure or ground state is in some doubt; see the notes after the results.", "values": {"unscreened_plasma_energy_of_free_electrons_eV": 3.26, "least_unscreened_plasma_energy_over_polarisations_eV": 2.73, "polarisation_of_plasmon_and_onset": "along c", "lowest_plasmon_eV": 18.21, "interband_onset_eV": null, "reflectance_percent": {"450 nm": 47, "550 nm": 50, "633 nm": 58, "650 nm": 58}, "permittivity_at_633_nm": {"ε1": -4.8, "ε2": 18}, "interband_ε2": {"0.5 eV": 49, "0.75 eV": 35, "1 eV": 35, "1.25 eV": 35, "1.5 eV": 29, "2 eV": 17, "3 eV": 12, "5 eV": 6.3}, "plasmonic_quality_−ε1/ε2_at_633_nm": 0.26, "colour_CIELAB": {"L*": 77, "a*": 4, "b*": 4, "C*": 5}, "sunlight_absorbed_by_an_opaque_piece_percent": 43, "daylight_through_a_10_nm_film_percent": 29, "width_of_hyperbolic_range_eV": 0.0, "absorption_of_a_small_sphere_in_water_um2_per_um3": {"400 to 700 nm": 19, "700 to 1350 nm": 4.6}, "mean_interband_ε2_from_800_to_2500_nm": 36}, "structure": {"cell": {"a": 7.707, "b": 8.642, "c": 3.46}, "sites": [["Y", "4i", 0, 0.2245, 0], ["Ni", "2c", 0.5, 0, 0.5], ["Ni", "4g", 0.2738, 0, 0], ["B", "4h", 0.1134, 0, 0.5], ["B", "8q", 0.2345, 0.351, 0.5]], "relaxed_in": "r²SCAN", "starting_structure": "a calculated one, made by putting other elements into a structure from the Materials Project or the Crystallography Open Database and relaxing it with the learned potential PET-OMat"}, "ground_state": {"method": "r²SCAN", "program": "dft", "energy_above_hull_meV_per_atom": 8, "magnetic_order": "ferromagnetic"}, "notes_on_the_results": {"notes": ["The free electrons' plasma energy is 3.26 eV (2.7 along a, 3.4 along b and 3.6 along c). The plasmon is given for light polarised along c, where the crystal conducts best. That polarisation's ε₁ first rises through zero at 0.69 eV, but with an ε₂ of 29 that is too damped to count as a plasmon. The lowest zero that is sharp, or has little loss, is the plasmon at 18.21 eV.", "For light polarised along c, the ε₂ of the transitions between bands is already over 1 at 0.3 eV, the lowest energy that is looked at, so no onset is given. A clear window, in which it stays under 1 just above the plasmon, is looked for only where the plasmon lies under 5 eV.", "At 633 nm, depending on the polarisation, it reflects 59% along a, 58% along b and 56% along c, a contrast of 3 points.", "The absorption of a small sphere of it in water has no strong, clear peak between 0.5 and 5 eV, but rises to 49 μm² per μm³ by 5 eV. The sphere's plasmon needs ε₁ near −3.5 and a small ε₂.", "From 0.92 eV to 1.50 eV, ε₁ is negative for one polarisation and positive for another, and that is the widest of several such stretches. But to count as hyperbolic it has to be larger in size than ε₂ in both, and no such range is 0.05 eV wide. Within that stretch it comes nearest at 1.28 eV, where ε is 9.8 + 38i along a, −7.0 + 30i along b and 1.2 + 36i along c.", "The remaining notes are on the crystal's structure and ground state.", "DFT often gives a metal weak moments that the real one lacks, so this one's may not be real."]}, "run_times": {"this_property": ["r²SCAN single point with independent-particle optics (11 atoms, 768 k-points, 192-point k-mesh for the optics, 112 bands, k·p interpolation between the k-points, spin-polarised): 51 s on 16 vCPUs (AMD EPYC)."]}}